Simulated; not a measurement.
{"formula": "HgC12N6H8Br2", "space_group": "P-1", "property": "Seebeck coefficient against doping and temperature", "of": {"carriers": "electrons"}, "method": {"name": "Boltzmann equation at a constant relaxation time, on r²SCAN's bands with spin–orbit coupling and without rVV10", "program": "The DFT code and BoltzTraP2 26.3.1", "known_error": "In our only tests with gaps over 1 eV in r²SCAN, on three oxides and TiCoSb, whose gaps reach 2.2 eV, it fell short of all 14 measured coefficients, typically by a third."}, "notes": ["BoltzTraP2 interpolated the bands from 198 k-points that symmetry leaves distinct, and misses further points near the edges by about 1 meV.", "Each mass is that of one parabolic band with as many electrons and the same conductivity or Seebeck coefficient. Those are of the electrons alone, and count the undoped crystal's own among them.", "The values without an axis are for grains of all orientations side by side. In so low a symmetry the axes are the conductivity's principal ones, which are found anew at each doping and temperature.", "While one sign of carrier conducts, the coefficient depends on how the relaxation time changes with energy, and not on its length. The second set of values has scattering in proportion to the density of states, which in doped crystals missed measurements by more, nearly always falling short, and sometimes had the wrong sign.", "The highest power factor is sought among the dopings of 10¹⁷ to 10²¹ per cm³ that give the coefficient the carriers' own sign, and leave the Fermi level within 0.5 eV of the gap.", "Doping only moves the Fermi level in the static crystal's bands, which is crude at 10²¹ per cm³. Phonon drag and polarons are left out, and whether the crystal can be so doped or so heated isn't calculated.", "The remaining notes are on the crystal's structure and ground state.", "The gap in r²SCAN+rVV10 is typically 20 to 30% too narrow, by our tests."], "caution": "Some of these results are doubtful; see the notes after them.", "structure": {"cell": {"a": 7.424, "b": 7.664, "c": 7.414, "alpha": 114.87, "beta": 92.88, "gamma": 109.2}, "sites": [["Hg", "1a", 0, 0, 0], ["C", "2i", 0.1505, 0.5072, 0.4194], ["C", "2i", 0.3263, 0.5156, 0.3344], ["C", "2i", 0.3436, 0.486, 0.8101], ["C", "2i", 0.3441, 0.2986, 0.6652], ["C", "2i", 0.4886, 0.703, 0.4099], ["C", "2i", 0.4871, 0.3349, 0.1221], ["N", "2i", 0.0037, 0.3211, 0.3566], ["N", "2i", 0.1489, 0.6869, 0.5625], ["N", "2i", 0.3252, 0.3353, 0.1908], ["H", "2i", 0.216, 0.4944, 0.8724], ["H", "2i", 0.2153, 0.1555, 0.6087], ["H", "2i", 0.4844, 0.8446, 0.5277], ["H", "2i", 0.482, 0.1858, 0.0073], ["Br", "2i", 0.1383, 0.8291, 0.1652]], "relaxed_in": "r²SCAN+rVV10", "starting_structure": "a measured one from the Crystallography Open Database"}, "values": {"net_doping_per_cm3": [1e+18, 1e+19, 1e+20, 1e+21], "seebeck_coefficient_microvolt_per_K": {"300 K": [-659, -460, -262, -72], "600 K": [-705, -507, -308, -104], "900 K": [-612, -524, -326, -119]}, "seebeck_coefficient_with_scattering_by_density_of_states_microvolt_per_K": {"300 K": [-630, -432, -234, -43], "600 K": [-682, -484, -285, -82], "900 K": [-554, -508, -311, -105]}, "seebeck_coefficient_by_axis_microvolt_per_K": {"best conducting": {"300 K": [-659, -461, -263, -74], "600 K": [-705, -507, -308, -103], "900 K": [-700, -526, -327, -120]}, "second": {"300 K": [-657, -459, -261, -69], "600 K": [-705, -507, -308, -104], "900 K": [-577, -523, -325, -116]}, "third": {"300 K": [-660, -462, -265, -76], "600 K": [-708, -509, -310, -105], "900 K": [-72, -514, -327, -119]}}, "conductivity_over_relaxation_time_1e18_per_ohm_m_s": {"300 K": [0.0088, 0.088, 0.86, 6.5], "600 K": [0.0059, 0.059, 0.57, 4.5], "900 K": [0.0046, 0.042, 0.41, 3.3]}, "conductivity_over_relaxation_time_by_axis_1e18_per_ohm_m_s": {"best conducting": {"300 K": [0.016, 0.16, 1.6, 12], "600 K": [0.011, 0.11, 1.1, 8.4], "900 K": [0.0081, 0.078, 0.76, 6.1]}, "second": {"300 K": [0.0088, 0.087, 0.85, 6.2], "600 K": [0.0058, 0.058, 0.57, 4.4], "900 K": [0.0046, 0.041, 0.4, 3.2]}, "third": {"300 K": [0.0012, 0.012, 0.12, 0.94], "600 K": [0.00084, 0.0084, 0.082, 0.65], "900 K": [0.001, 0.0061, 0.059, 0.47]}}, "undoped_seebeck_coefficient_microvolt_per_K": {"900 K": 357}, "undoped_seebeck_coefficient_with_scattering_by_density_of_states_microvolt_per_K": {"900 K": 481}, "undoped_seebeck_coefficient_by_axis_microvolt_per_K": {"best conducting": {"900 K": 702}, "second": {"900 K": -539}, "third": {"900 K": -185}}, "undoped_conductivity_over_relaxation_time_1e18_per_ohm_m_s": {"900 K": 0.0024}, "undoped_conductivity_over_relaxation_time_by_axis_1e18_per_ohm_m_s": {"best conducting": {"900 K": 0.005}, "second": {"900 K": 0.0014}, "third": {"900 K": 0.0008}}, "undoped_carriers_of_each_sign_per_cm3": {"900 K": 1.7e+17}, "fermi_level_above_the_conduction_band_bottom_eV": {"300 K": [-0.15, -0.09, -0.02, 0.07], "600 K": [-0.34, -0.22, -0.1, 0.04], "900 K": [-0.55, -0.37, -0.19, 0.01]}, "conductivity_mass_in_electron_masses": {"300 K": [3.2, 3.2, 3.3, 4.4], "600 K": [4.8, 4.8, 4.9, 6.3], "900 K": [6.7, 6.8, 6.9, 8.6]}, "seebeck_mass_in_electron_masses": {"300 K": [3.6, 3.6, 3.5, 2.5], "600 K": [2.6, 2.6, 2.5, 1.9], "900 K": [2.0, 2.0, 1.9, 1.5]}, "highest_power_factor_over_relaxation_time_1e10_W_per_m_K2_s": {"300 K": 7.0, "600 K": 7.4, "900 K": 6.3}, "doping_at_that_power_factor_per_cm3": {"300 K": 3e+20, "600 K": 4e+20, "900 K": 4e+20}, "seebeck_coefficient_at_that_power_factor_microvolt_per_K": {"300 K": -184, "600 K": -194, "900 K": -201}, "gap_of_these_bands_eV": 1.35}, "ground_state": {"method": "r²SCAN+rVV10", "program": "dft", "energy_above_hull_meV_per_atom": 337, "magnetic_order": "none"}, "notes_on_the_results": {"notes": ["The undoped crystal's own electrons and holes change the coefficient by 10 μV/K or more up to 10¹⁸ per cm³ at 900 K, and the second set's often at heavier doping and lower temperature too. Those values hang on the gap, and on giving electrons and holes the same relaxation time. r²SCAN usually makes a gap too narrow. HSE06 gives these bands a gap of 2.51 eV.", "The bands have a gap of 1.35 eV, against a gap of 1.36 eV without spin–orbit coupling.", "Within 0.3 eV of their bottom, the conduction bands have minima at the zone-boundary point k = (0.5, 0, 0) (one valley). Here k is in the reciprocal axes of the conventional cell. Valleys with a barrier of under 15 meV between them count as one.", "The undoped values hang on the gap, and the coefficient above all on the assumption that electrons and holes have the same relaxation time. At 300 and 600 K the gap is too wide for the sums to give them.", "The remaining notes are on the crystal's structure and ground state.", "Its volume ends 6% smaller and its cell's c ends 6% shorter than in the measured structure from which it began. The calculation leaves out thermal and zero-point expansion."]}, "run_times": {"this_property": ["r²SCAN single point (29 atoms, 3×3×3 k-mesh): 17 s on 4 vCPUs (AMD EPYC).", "r²SCAN single point (29 atoms, 120 k-points): 12 s on 16 vCPUs (AMD EPYC).", "r²SCAN single point with band energies, 2 runs (29 atoms, 3×3×3 k-mesh): 6 s (bands at 8 k-points) and 15 s (bands at 124 k-points) on 16 vCPUs (AMD EPYC).", "r²SCAN+SOC single point with band energies, 2 runs (29 atoms, 3×3×3 k-mesh): 33 s (bands at 169 k-points) and 53 s (bands at 61 k-points) on 16 vCPUs.", "BoltzTraP2, band interpolation and Boltzmann transport (29 atoms, 8 bands, 198 irreducible k-points): 5 s on 4 vCPUs (Intel Xeon).", "BoltzTraP2, band interpolation and search for valleys (29 atoms, 8 bands, 198 irreducible k-points): 2 s on 4 vCPUs (Intel Xeon).", "Together these used 33 vCPU-minutes."]}}